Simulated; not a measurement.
{"formula": "TlAgScCl6", "space_group": "C2", "property": "magnetic ordering temperature, exchange couplings and magnons", "method": {"name": "r²SCAN+rVV10 fit to collinear orders' energies, with a classical Monte Carlo", "program": "The DFT code and UppASD 6.0.2", "known_error": "Our tests had too few crystals with such spins to give its error."}, "notes": ["The couplings are from the energies of collinear orders, with the relaxed crystal held. 16 runs were made, in cells of up to 36 atoms. The k-meshes have 18 to 60 points.", "The Curie–Weiss temperature is much rougher than an ordering temperature, and can have the wrong sign where couplings compete.", "A coupling's neighbours are the number of such pairs that an atom of its first site has, on average.", "With the same couplings, quantum spins S would have mean-field and Curie–Weiss temperatures (S + 1)/S times as large as these classical ones.", "The values leave out spin–orbit coupling.", "The remaining notes are on the crystal's structure and ground state.", "Without a U, the gap in r²SCAN+rVV10 of a compound with moments on an open d shell can be several times too narrow.", "r²SCAN+rVV10 can choose the wrong magnetic order, or give one to a crystal that really has none."], "caution": "Some of these results are doubtful; see the notes after them.", "structure": {"cell": {"a": 6.924, "b": 11.032, "c": 6.635, "beta": 94.51}, "sites": [["Tl", "2a", 0, 0, 0], ["Ag", "2b", 0, 0.3217, 0.5], ["Sc", "2b", 0, 0.6652, 0.5], ["Cl", "4c", 0.1228, 0.4882, 0.7231], ["Cl", "4c", 0.1681, 0.7993, 0.7431], ["Cl", "4c", 0.2002, 0.1665, 0.6932]], "relaxed_in": "r²SCAN+rVV10", "starting_structure": "a calculated one from the Alexandria database"}, "values": {"neel_temperature_K": 23, "mean_field_temperature_K": 40, "curie_weiss_temperature_K": -19, "model_keeps_the_order": true, "magnon_bandwidth_meV": 26, "mean_spins_with_what_they_induce_μB": {"Ag": 1.0}, "chief_couplings": [{"pair": "Ag–Ag", "distance_Å": 6.51, "neighbours": 4, "spins": "parallel", "J_meV": 0.67}, {"pair": "Ag–Ag", "distance_Å": 9.21, "neighbours": 2, "spins": "opposed", "J_meV": -3.8}]}, "ground_state": {"method": "r²SCAN+rVV10", "program": "dft", "energy_above_hull_meV_per_atom": 64, "magnetic_order": "antiferromagnetic"}, "notes_on_the_results": {"notes": ["They are fitted to E = −Σ J e·e over pairs of unit vectors, so a positive J favours parallel spins. There are 5 couplings, out to 9.2 Å, which take in those of longer bonds. Of the couplings, 3 are too small to tell from none, and taken as none. The fit misses the energies by 0.26 meV per spin, where those energies span 10 meV per spin. So large a misfit could hide weak couplings that matter, so the results are rough. Divalent silver is like divalent copper, for which KCuF₃ came out over four times too warm, and it has hardly been tested here.", "All of one atom's couplings add up to: Ag +10.3 meV. In such a sum each counts as positive where it favours this order. In the model, parallel spins lie 7.6 meV per spin above this order, with the structure held.", "In the model this order is stable against every small turn, so no spiral, canting or other order lies lower.", "The order's stiffness depends on distant couplings, which stand in for all longer ones, so the Monte Carlo's figure is rough.", "The magnons are from linear spin-wave theory without anisotropy, and long waves travel at 21 km/s in the fastest direction and 3.4 in the slowest. But the long waves depend too much on distant couplings for that to be given as a value."]}, "run_times": {"this_property": ["r²SCAN+rVV10 single point, 16 runs (spin-polarised): from 17 s (18 atoms, 36 k-points) to 63 s (18 atoms, 60 k-points) on 16 vCPUs (Intel Xeon), summing to 9.6 min.", "UppASD, classical Heisenberg Monte Carlo temperature scan with the model's ground state and spin waves (2 spins and 6 couplings per cell, supercells of some thousands of spins): 16 s on 16 vCPUs (AMD EPYC).", "Together these used 2.6 vCPU-hours."]}}